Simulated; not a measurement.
{"formula": "BiFeIO6", "space_group": "P-31c", "property": "magnetic ground state among collinear orders", "method": {"name": "r²SCAN", "program": "dft", "known_error": "On insulators without a U in our tests, it told rightly whether a magnet has a net moment or is an antiferromagnet in 124 of 135, missed measured ordered moments by 0.4 μB on average, and gave an order to 9 of 22 that really have none. Its competing phases and elements may have used any of our builds. Put on one zero, their energies agreed within 0.13 meV per atom in nine of ten, but about one magnetic run in fifty ended in another state."}, "notes": ["The moments are spins alone, and a site's is that within a sphere whose radius is about 0.4 of its atom's shortest bond.", "The values with spin–orbit coupling rest on a further run, with no atom moved and the spins started along c. All the others leave it out.", "With spin–orbit coupling a gap in r²SCAN is usually too narrow, so it needn't be nearer the real one than the gap without."], "caution": "Some of these results are doubtful; see the notes after them.", "values": {"magnetic_order": "antiferromagnetic", "kind_of_order_is_decided_in_this_method": true, "net_moment_μB_per_formula_unit": 0.0, "site_moments_μB": {"Fe": [3.79, -3.79], "I": [0.08, -0.08]}, "with_spin_orbit": {"sizes_of_spin_moments_μB": {"Fe": 3.78}}, "without_it_on_the_same_k_points": {"sizes_of_spin_moments_μB": {"Fe": 3.79}}, "list_of_orders": [{"order": "the ground state's order (spins opposed in none of the Fe–Fe pairs at 5.28 Å and all at 5.82 Å)", "energy_meV_per_magnetic_atom": -7.4}, {"order": "spins opposed in none of the Fe–Fe pairs at 5.28 Å and half at 5.82 Å", "energy_meV_per_magnetic_atom": -4.0}, {"order": "parallel spins", "energy_meV_per_magnetic_atom": 0}, {"order": "spins opposed in 2/3 of the Fe–Fe pairs at 5.28 Å and 1/3 at 5.82 Å", "energy_meV_per_magnetic_atom": 95}]}, "structure": {"cell": {"a": 5.285, "c": 9.913}, "sites": [["Bi", "2b", 0, 0, 0], ["Fe", "2c", "1/3", "2/3", 0.25], ["I", "2d", "2/3", "1/3", 0.25], ["O", "12i", 0.0075, 0.3698, 0.6409]], "relaxed_in": "r²SCAN", "starting_structure": "a calculated one from the Alexandria database"}, "ground_state": {"method": "r²SCAN", "program": "dft", "energy_above_hull_meV_per_atom": 104}, "notes_on_the_results": {"notes": ["By their coarse meshes of k-points, the list's energies can be several meV off.", "Spins are parallel out to 5.28 Å, and opposed in all of the Fe–Fe pairs at 5.82 Å and in all at 7.86 Å. The spins form alternating (001) layers, 5.0 Å apart.", "This is the lowest state found from seven collinear starts. The list's distances and energies, per Fe, are from rougher runs with fewer k-points, on the structure relaxed from parallel spins. With the full k-points, and relaxed only where that promised a gain, this state lies 7.3 meV per Fe below parallel spins. Relaxing this order promised next to no gain, so its structure is the one to which the parallel start relaxed. The list leaves out further states, from +98 up.", "Without a U, the gap in r²SCAN of a compound with moments on an open d shell can be several times too narrow."]}}